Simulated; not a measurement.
{"material": "amorphous Sn₇₂Zn₂₈ oxide", "family": "amorphous oxide semiconductors", "design": {"base": "Sn", "second": "Zn", "second_percent": 28, "third": null, "third_percent": 0, "fourth": null, "fourth_percent": 0}, "nominal_atomic_percent": {"O": 63.24, "Sn": 26.47, "Zn": 10.29}, "method": "One cell of this glass, which learned potentials quenched from the melt and DFT then relaxed. One cell's values scatter about the glass's. Springs kept the hot anions from pairing. So fast a quench leaves more disorder than a real glass has, and the composition may really crystallise or unmix. VASP then calculated the cells in r²SCAN+rVV10 at one k-point, without spin. A cell counts as relaxed if no force is over 0.15 eV/Å. A learned potential proposes how the ions follow a strain or a field, and directions in which it slides are pinned. That can leave one cell's modulus a fifth too high. The moduli are Voigt's averages, an upper bound. Neighbours are counted within 1.32 times the cation's usual distance to its three nearest anions, and their means are over the cations. The mean bond length averages each kind of bond's median. The formation energy is from the elements' crystals and molecules, whose runs had their own cutoff and k-meshes, with no correction. The electrons' responses are plain r²SCAN's. The spectrum is of independent electrons on a finer mesh, with the empty bands raised by HSE06's shift. Tauc's line is fitted where α is 30,000 to 200,000 per cm, and no gap is given where it ends well below the cells' lowest transitions. The index is at 633 nm, from ε∞ in a finite field, with that spectrum's dispersion.", "check_against_measurements": {"summary": "Against measurements on dense films and bulk glasses of oxides and oxynitrides, this method's mean error, and its root-mean-square error in a change, were: density 1% low and 5% (45 cases); Young's modulus 18% low and 21% (29 cases); index 1% high and 3% (34 cases); dielectric constant κ 3% low and 37% (76 cases); Tauc gap 13% low and 23% (31 cases, and 1 with no value). Over amorphous materials of all sorts, they were 1% high and 2% for 50 bond lengths, and 1% high and 13% for 53 coordination numbers. No formation energy or thermal conductivity was compared.", "properties": {"density": {"bar": "met", "least_change_taken_as_resolved": "12%"}, "Young's modulus": {"bar": "missed, with an error in a change of 21% (23% among films), against a bar of 11% and 64% for predicting no change", "least_change_taken_as_resolved": "26%"}, "refractive index": {"bar": "missed, with an error in a change of 4.1% among films, against a bar of 3.5% and 19% for predicting no change", "least_change_taken_as_resolved": "7%"}, "dielectric constant κ": {"bar": "missed, with an error in a change of 37% (45% among films), against a bar of 15% and 90% for predicting no change", "least_change_taken_as_resolved": "57%"}, "mean bond length": {"bar": "missed, with an error in a change of 2.7% among films, against a bar of 2% and 22% for predicting no change", "least_change_taken_as_resolved": "4%"}, "mean coordination number": {"bar": "missed, with an error in a change of 13% (15% among films), against a bar of 10% and 69% for predicting no change", "least_change_taken_as_resolved": "17%"}}}, "atoms_in_the_cell": {"O": 62, "Sn": 26, "Zn": 10}, "density_g_per_cm3": 6.447, "youngs_modulus_gpa": 113.445, "mean_coordination": 5.528, "mean_bond_length_angstrom": 2.058, "formation_energy_ev_per_atom": -1.734, "bulk_modulus_gpa": 109.499, "shear_modulus_gpa": 42.735, "failures": [], "structure_from_the_learned_potential": {"cubic_cell_side_angstrom": 10.708, "positions_angstrom": {"O": [[8.541, 9.573, 9.847], [5.525, 2.505, 6.952], [2.741, 3.132, 7.332], [5.189, 7.953, 8.668], [4.877, 7.744, 6.037], [5.422, 5.002, 3.146], [10.643, 3.583, 7.677], [7.115, 2.059, 1.684], [8.249, 5.641, 2.656], [2.825, 5.272, 3.908], [7.029, 0.344, 4.966], [9.575, 7.218, 0.077], [7.966, 6.904, 8.088], [4.537, 4.904, 5.837], [0.673, 7.784, 4.32], [9.91, 10.346, 1.589], [3.741, 4.922, 9.146], [3.38, 7.71, 3.435], [3.297, 10.004, 8.76], [9.354, 2.249, 4.194], [6.849, 10.082, 7.557], [7.157, 10.155, 2.213], [6.671, 2.362, 9.476], [3.608, 2.458, 4.431], [9.655, 3.813, 1.286], [6.876, 5.889, 5.523], [6.372, 4.865, 7.873], [6.972, 7.744, 0.611], [0.972, 3.021, 4.903], [1.678, 6.342, 9.44], [3.816, 2.113, 9.53], [9.068, 4.561, 9.622], [8.364, 3.608, 6.442], [4.13, 1.712, 1.684], [4.786, 6.634, 0.911], [3.39, 4.127, 1.132], [1.101, 3.867, 10.12], [7.614, 8.439, 5.306], [9.147, 8.224, 2.921], [1.308, 2.051, 2.06], [1.296, 6.005, 1.376], [4.495, 9.688, 1.365], [4.778, 10.525, 3.826], [9.008, 1.63, 10.085], [10.047, 10.391, 4.942], [1.424, 1.187, 9.965], [1.812, 8.381, 6.896], [0.483, 9.117, 9.506], [6.53, 4.568, 0.296], [1.828, 10.422, 4.213], [6.059, 10.453, 10.215], [0.973, 0.996, 7.045], [1.559, 9.344, 1.863], [8.938, 0.992, 7.244], [3.918, 0.326, 6.562], [10.457, 6.391, 8.052], [6.201, 2.705, 4.311], [6.232, 7.416, 3.36], [3.163, 7.983, 10.53], [1.749, 5.544, 6.503], [9.542, 6.015, 5.578], [9.837, 8.793, 7.034]], "Sn": [[2.17, 8.348, 8.878], [4.636, 6.441, 4.38], [5.146, 3.49, 8.788], [7.608, 0.548, 9.007], [0.388, 7.107, 6.197], [7.967, 3.217, 0.208], [2.536, 2.448, 0.5], [10.431, 5.392, 0.28], [5.174, 8.445, 10.626], [8.463, 8.977, 1.145], [6.417, 3.964, 5.85], [0.043, 9.481, 3.278], [2.695, 4.025, 5.437], [3.068, 5.9, 0.246], [5.748, 0.603, 1.301], [10.125, 2.296, 6.093], [6.132, 6.83, 7.283], [5.123, 1.237, 5.273], [1.76, 4.65, 8.313], [3.239, 9.583, 2.936], [8.402, 10.05, 6.146], [6.504, 5.97, 1.727], [9.513, 8.074, 8.917], [8.208, 6.846, 4.224], [8.942, 5.093, 7.642], [2.703, 1.116, 8.091]], "Zn": [[6.421, 9.326, 3.875], [1.701, 6.627, 3.15], [4.854, 9.528, 7.425], [1.019, 10.042, 6.105], [0.689, 10.341, 0.316], [4.465, 3.425, 2.74], [10.584, 2.372, 9.325], [1.957, 1.602, 3.832], [7.707, 1.609, 3.53], [10.427, 2.916, 2.791]]}}, "structure_relaxed_by_dft": {"cubic_cell_side_angstrom": 10.682, "positions_angstrom": {"O": [[8.525, 9.559, 9.818], [5.501, 2.499, 6.948], [2.726, 3.125, 7.32], [5.167, 7.908, 8.643], [4.863, 7.736, 6.007], [5.427, 4.979, 3.131], [10.612, 3.576, 7.66], [7.077, 2.067, 1.674], [8.246, 5.634, 2.613], [2.821, 5.251, 3.886], [7.007, 0.329, 4.958], [9.566, 7.218, 0.092], [7.96, 6.898, 8.067], [4.528, 4.893, 5.818], [0.66, 7.77, 4.308], [9.881, 10.341, 1.591], [3.735, 4.928, 9.121], [3.373, 7.69, 3.433], [3.294, 9.988, 8.744], [9.31, 2.253, 4.193], [6.823, 10.039, 7.539], [7.139, 10.142, 2.219], [6.674, 2.363, 9.431], [3.597, 2.449, 4.427], [9.63, 3.796, 1.298], [6.868, 5.863, 5.49], [6.366, 4.873, 7.851], [6.956, 7.731, 0.595], [0.961, 3.017, 4.883], [1.667, 6.331, 9.423], [3.819, 2.121, 9.516], [9.028, 4.564, 9.611], [8.339, 3.584, 6.44], [4.093, 1.69, 1.687], [4.768, 6.624, 0.918], [3.382, 4.119, 1.127], [1.092, 3.854, 10.102], [7.588, 8.383, 5.329], [9.115, 8.218, 2.927], [1.3, 2.03, 2.05], [1.291, 5.994, 1.382], [4.481, 9.659, 1.361], [4.765, 10.504, 3.812], [8.992, 1.617, 10.073], [10.012, 10.383, 4.93], [1.433, 1.18, 9.932], [1.825, 8.35, 6.875], [0.487, 9.107, 9.47], [6.495, 4.546, 0.269], [1.821, 10.392, 4.211], [6.049, 10.437, 10.188], [0.964, 0.996, 7.034], [1.551, 9.315, 1.851], [8.908, 0.981, 7.241], [3.89, 0.33, 6.536], [10.437, 6.366, 8.035], [6.19, 2.692, 4.297], [6.224, 7.397, 3.341], [3.152, 7.976, 10.513], [1.75, 5.532, 6.483], [9.521, 5.985, 5.56], [9.829, 8.766, 7.004]], "Sn": [[2.174, 8.33, 8.855], [4.634, 6.415, 4.356], [5.149, 3.506, 8.789], [7.593, 0.549, 8.975], [0.389, 7.085, 6.181], [7.953, 3.205, 0.207], [2.526, 2.445, 0.499], [10.394, 5.381, 0.299], [5.161, 8.43, 10.589], [8.441, 8.964, 1.141], [6.403, 3.945, 5.838], [0.041, 9.473, 3.27], [2.688, 4.013, 5.422], [3.058, 5.891, 0.247], [5.721, 0.601, 1.301], [10.095, 2.282, 6.08], [6.147, 6.841, 7.239], [5.112, 1.234, 5.265], [1.746, 4.641, 8.295], [3.228, 9.559, 2.928], [8.376, 10.013, 6.133], [6.487, 5.954, 1.703], [9.497, 8.058, 8.897], [8.2, 6.82, 4.203], [8.914, 5.074, 7.632], [2.706, 1.124, 8.073]], "Zn": [[6.394, 9.292, 3.88], [1.695, 6.61, 3.15], [4.823, 9.489, 7.384], [1.02, 10.012, 6.099], [0.681, 10.327, 0.313], [4.458, 3.406, 2.732], [10.564, 2.337, 9.291], [1.953, 1.596, 3.825], [7.689, 1.578, 3.503], [10.411, 2.905, 2.804]]}}, "run_times": ["melt and quench on the learned potential PET-MAD-S 1.6 (with VASP's single points, to correct its pressure), 6 runs (98 to 100 atoms): 3,181 to 8,832 s each on 16 vCPUs (AMD EPYC).", "r²SCAN+rVV10 relaxation in VASP, 6 runs (98 to 100 atoms): 694 to 4,778 s each on 16 vCPUs (AMD EPYC, Intel Xeon).", "r²SCAN response to a field in VASP, 4 runs (98 atoms): 1,870 to 6,159 s each on 16 vCPUs (AMD EPYC).", "r²SCAN+rVV10 force constants in VASP, 4 runs (98 atoms): 1,851 to 2,973 s each on 16 vCPUs (AMD EPYC).", "r²SCAN+rVV10 elastic constants in VASP, 6 runs (98 to 100 atoms): 2,627 to 4,374 s each on 16 vCPUs (AMD EPYC, Intel Xeon).", "HSE06 levels in VASP, 4 runs (98 atoms): 241 to 461 s each on 16 vCPUs (AMD EPYC, Intel Xeon).", "r²SCAN optical spectrum in VASP, 4 runs (98 atoms): 1,309 to 1,951 s each on 16 vCPUs (AMD EPYC)."]}